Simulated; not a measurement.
{"formula": "Mg(OH)2", "space_group": "P-3m1", "property": "orbital make-up of the electronic states", "method": {"name": "r²SCAN+rVV10, with Löwdin's projections of the states", "program": "our DFT code", "known_error": "In our tests on 61 crystals, our DFT code and VASP agreed within 0.05 eV on a centre and 1 point on a share nine times in ten, but another choice of orbitals often changes a share by 10 to 60% of itself, and typically moves a centre by 0.1 eV, or by 0.3 for an early metal's d and 0.7 for a metal's p."}, "notes": ["Our DFT code projects the states on free atoms' orbitals, made orthogonal by Löwdin's method, and our own script averages over energy, so counts and shares are approximate.", "A shell's centre is the mean energy of the middle 80% of its filled states, over all its element's atoms, and its marks are the means around their 10% and 90% points. Its count includes its share of the bonds, so a formally empty shell has one too.", "What a shell has below the lowest energy that is counted, as in the 2s bands of N, O and F, is left out, so its count can be short.", "Energies are from the valence-band top, and states are counted down to −12 eV. A shell may have gaps between its marks, so its centre is a mean and needn't be a level. Weight in a distant band can pull a mark far out, and the centre too.", "The shares of the highest filled and the lowest empty state are means over any states that are degenerate with them. Those within 0.3 eV can differ, since a flatter band nearby can outweigh that state.", "The remaining notes are on the crystal's structure and ground state.", "The gap in r²SCAN+rVV10 is typically 20 to 30% too narrow, by our tests."], "caution": "Some of these results are doubtful; see the notes after them.", "structure": {"cell": {"a": 3.134, "c": 4.612}, "sites": [["Mg", "1a", 0, 0, 0], ["O", "2d", "1/3", "2/3", 0.2249], ["H", "2d", "1/3", "2/3", 0.4333]], "relaxed_in": "r²SCAN+rVV10", "starting_structure": "a measured one from the Crystallography Open Database"}, "values": {"filled_shells": {"O 2p": {"electrons_per_atom": 5.3, "centre_eV": -2.24, "lower_mark_eV": -5.6, "upper_mark_eV": -0.5}, "H 1s": {"electrons_per_atom": 0.3, "centre_eV": -5.19, "lower_mark_eV": -6.2, "upper_mark_eV": -3.3}}, "shares_within_0.3_eV_of_the_valence_band_top_percent": {"O 2p": 99, "the rest": 1}, "shares_within_0.3_eV_of_the_conduction_band_bottom_percent": {"H 1s": 28, "O 2p": 5, "the rest": 67}, "shares_of_the_highest_filled_state_percent": {"O 2p": 99, "the rest": 1}, "shares_of_the_lowest_empty_state_percent": {"H 1s": 27, "O 2p": 3, "the rest": 70}}, "ground_state": {"method": "r²SCAN+rVV10", "program": "our DFT code", "energy_above_hull_meV_per_atom": 0, "magnetic_order": "none"}, "notes_on_the_results": {"notes": ["The rest of the states lies in shells that aren't named, such as most elements' outer s, or in no orbital, as between the atoms. At the conduction-band bottom it is so large that the named shells are a poor description. Most metals' empty p shells aren't projected on, so their neighbours' counts and shares take in part of that weight.", "The remaining notes are on the crystal's structure and ground state.", "Learned potentials relaxed some other structures of this formula and put them higher, and DFT didn't calculate them, so one may still be lower."]}, "run_times": {"this_property": ["Our DFT code, r²SCAN+rVV10 single point with density of states (5 atoms, 486 k-points, 4,800-point k-mesh for the density of states): 7 s on 4 vCPUs (AMD EPYC)."]}}